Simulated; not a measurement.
{"formula": "Tl2Cu2ThSe4", "space_group": "C2/m", "property": "effective masses", "method": {"name": "r²SCAN+rVV10 without spin–orbit coupling or phonons, as the bare bands' conductivity masses, averaged over each edge's carriers at 300 K", "program": "The DFT code and BoltzTraP2 26.3.1", "known_error": "We have no test on the bands of thorium, whose masses depend strongly on the functional."}, "notes": ["A carrier's mass is the harmonic mean over directions.", "The distance to the next band is the least at one k-point, among the states within 0.1 eV of the edge.", "In reality an actinide's 5f bands are much changed by spin–orbit coupling and by correlation, which are left out, so the figures for any edge that is made of them are only a rough guide.", "Coordinates of k are in the reciprocal axes of the conventional cell.", "The remaining notes are on the crystal's structure and ground state.", "r²SCAN+rVV10 puts Cu's and Ag's filled d levels too high, so such a compound's gap is typically 0.6 to 1.1 eV too narrow, and can close.", "With spin–orbit coupling a gap in r²SCAN+rVV10 is usually too narrow, so it needn't be nearer the real one than the gap without."], "caution": "Some of these results are doubtful; see the notes after them.", "values": {"electron_mass_mₑ": 0.61, "electron_masses_by_direction_mₑ": {"at 23° from the normal to the ab plane": 0.46, "along b": 0.59, "along [10−1]": 0.98}, "electron_density_of_states_mass_mₑ": 1.5, "effective_density_of_conduction_states_at_300_K_per_cm3": 4.8e+19, "conduction_bottom_at": "zone-boundary point k = (0.5, 0.5, 0)", "distance_to_the_next_conduction_band_eV": 0.53, "hole_mass_mₑ": 1.6, "hole_masses_by_direction_mₑ": {"along b": 0.66, "at 12° from a": 3.4, "at 12° from the normal to the ab plane": 10}, "hole_density_of_states_mass_mₑ": 2.4, "effective_density_of_valence_states_at_300_K_per_cm3": 9.3e+19, "valence_top_at": "Γ", "distance_to_the_next_valence_band_eV": 0.22}, "structure": {"cell": {"a": 14.889, "b": 4.119, "c": 7.893, "beta": 109.59}, "sites": [["Tl", "4i", 0.1401, 0, 0.5693], ["Cu", "4i", 0.3153, 0, 0.0065], ["Th", "2a", 0, 0, 0], ["Se", "4i", 0.2044, 0, 0.1836], ["Se", "4i", 0.4744, 0, 0.2398]], "relaxed_in": "r²SCAN+rVV10", "starting_structure": "a calculated one from the Alexandria database"}, "ground_state": {"method": "r²SCAN+rVV10", "program": "dft", "energy_above_hull_meV_per_atom": 4, "magnetic_order": "none"}, "notes_on_the_results": {"notes": ["HSE06 puts the conduction bottom at Γ, so the electrons' masses may differ from these."]}, "run_times": {"this_property": ["r²SCAN+rVV10 single point with band energies, 5 runs (9 atoms, 48 k-points): from 8 s (bands at 72 k-points) to 37 s (bands at 264 k-points) on 16 vCPUs, summing to 1.8 min.", "BoltzTraP2, band interpolation and Boltzmann transport (9 atoms, 5 bands, 576 irreducible k-points): 9 s on 4 vCPUs (AMD EPYC).", "Together these used 29 vCPU-minutes."]}}